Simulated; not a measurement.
{"film": "amorphous In–Ga oxide (In:Ga = 1:1)", "defect": "two added H, from a split H₂", "method": "Plane-wave PAW DFT in VASP 6.6.1, with the potentials In_d, Ga_d_GW, Zn, O and H, at 450 eV, in a periodic amorphous cell of about 72 metal atoms, made self-consistent at the one k-point (¼, ¼, ¼). Each run begins with a rough one in PBEsol, which in a charged cell gives a BRMIX warning, as it starts from neutral atoms. Every run is a single point at a structure that r²SCAN relaxed in our DFT code, in a cell that a learned potential had quenched. A defect's structure is a minimum from a search about one site. It needn't be the lowest there, nor its charge the stable one. The cell has one defect for about 100 O, and a uniform background cancels any charge. Its O are matched to the perfect film's by the least movement, which also names any vacant site, and a distance from the defect is from the nearest of that site and its H. r²SCAN and LAK are meta-GGAs, and HSE06 is a screened hybrid. A quadrupole coupling, as NMR sees it, is C_Q = eQV_zz/h, where V_zz is the largest principal value in size of the electric field gradient at the nucleus, with the atoms at rest and no spin. η is that tensor's asymmetry, from 0 to 1, and near 1 the sign of C_Q means little. Q is 2.85783 for ²H, −25.58 for ¹⁷O, 772 for ¹¹⁵In, 107 for ⁷¹Ga and 122 for ⁶⁷Zn, in mb (Pyykkö, Mol. Phys. 116, 1328, 2018), the last good to 8%. The cores are frozen, so their polarisation is left out. The atoms described are any H, any hydroxyl's O, the nearest metal to any H on metal and, where electrons are trapped, the nearby metal or pair of metals whose spheres gain most s electrons in r²SCAN. Beside an H, those must also match the metals that hold the electrons in our DFT code. If that leaves no O or no metal, the most changed one is added, which is that within 4 Å whose 1s level the defect moves most, up or down. In, Ga and Zn count as bonded to O within 2.65, 2.35 and 2.5 Å, and to H within 2.45, 2.2 and 2.25, and H to O within 1.3.", "film's_making": "The film is modelled by 8 cubic, periodic and stoichiometric cells of 180 atoms, with no surface and no hydrogen of their own. A learned potential cooled each from a melt, at 10 K/ps from 1,900 to 700 K, at no pressure. r²SCAN relaxed the cells to zero pressure, though a cube keeps a shear stress of about 1 GPa, and aged them: it put a vacancy (neutral, and +2) or a proton at each O, or a hydride beside each metal atom, relaxed, undid that and relaxed again, and kept any form that was over 0.04 eV lower with no O–O or metal–metal bond. A wider search can still find lower ones. A sputtered or ALD film isn't made so, and its structure may differ.", "known_errors": "Against PySCF's r²SCAN with all electrons in 11 small molecules, the gradients at In, Ga and Zn were on average 10 to 12% too small with the usual potentials, and 2 to 4% with semicore ones, which free the next s and p shells. With either they were about 4% too small at O, and 3% too large at H. In four cells of amorphous InGaZnO₄, semicore potentials raised In's by 10%, Ga's by 9% and Zn's by 4%. No value here is corrected for that. In five defects' cells with the usual potentials, a cutoff of 600 eV or four k-points moved an element's in r²SCAN by under 1% on average. No larger cell was tried, and no second code has repeated a film.", "lab_check": "Against seven measured couplings of Zn, Ga and O in crystalline oxides and hydroxides, r²SCAN's median miss was 20%, which misses our bar of 15%, LAK's 20% and HSE06's 18%. r²SCAN's were 20 to 26% too small at three Ga, 43% at the one Zn, and up to 17% too large at three O. With semicore potentials, which we tried afterwards, its median miss was 18%. We found none at In or H, or in a film.", "series": "Quadrupole couplings: split H₂ molecules in amorphous In–Ga oxide (In:Ga = 1:1)", "cell": {"name": "cell 7, site 88", "atoms_with_no_defect": "In36 Ga36 O108", "side_Å": 13.26, "film's_density_g/cm³": 6.02}, "charge": "0", "hydrogen_is": "one H on metal and a hydroxyl", "atoms_within_4_Å_of_the_defect_or_described_below,_by_their_numbers_in_this_cell,_xyz_in_Å": "H 180: 0.00 0.00 0.00; H 181: -0.22 -0.80 1.67; O 97: 0.45 0.74 -0.44; In 20: -0.16 0.31 3.09; O 75: -2.11 0.35 0.10; Ga 58: -2.53 -0.94 1.36; O 91: -2.35 -0.37 3.05; O 124: -0.01 -1.32 -2.31; In 31: 1.43 0.21 -2.24; In 32: 1.61 2.01 0.80; O 88: -2.06 -2.60 0.76; In 21: -1.57 2.32 0.18; O 154: 2.03 0.75 2.38; O 160: -0.28 2.25 1.86; O 171: 0.60 -0.96 4.60; O 122: 1.16 -2.87 -0.20; O 82: 1.88 -3.04 2.91; Ga 67: 2.44 -2.92 1.12; O 162: 2.37 2.30 -1.23; In 11: -0.64 -3.97 0.18; In 22: 0.22 -2.98 4.51; Ga 43: 0.92 -2.88 -2.04; O 177: -0.06 3.64 -0.65; Ga 36: -1.75 -1.56 -2.88; O 99: 3.44 -1.34 0.84; O 74: -2.45 2.26 -1.83; O 137: 0.70 1.84 -3.28; O 140: -0.98 1.67 4.54; O 156: 3.15 -0.80 -2.12; In 6: -3.72 0.44 -1.15; Ga 54: 3.64 -0.14 2.29", "nuclei": [{"nucleus": "²H of atom 180", "is": "a hydroxyl's H", "neighbours_(and_how_many_O_each_metal_has)": "nearest O at 0.972 and 2.14 Å; its O has In at 2.12 Å (6 O), In at 2.12 Å (5 O), In at 2.64 Å (6 O); H at 1.87 Å", "C_Q_MHz": {"r²SCAN": 0.275, "LAK": 0.274, "HSE06": 0.277}, "η": {"r²SCAN": 0.06, "LAK": 0.07, "HSE06": 0.07}}, {"nucleus": "²H of atom 181", "is": "an H on metal", "neighbours_(and_how_many_O_each_metal_has)": "In at 1.80 Å (5 O); nearest O at 2.58 and 2.70 Å; H at 1.87 Å", "C_Q_MHz": {"r²SCAN": 0.043, "LAK": 0.045, "HSE06": 0.044}, "η": {"r²SCAN": 0.11, "LAK": 0.11, "HSE06": 0.11}}, {"nucleus": "¹⁷O of atom 97", "is": "a hydroxyl's O", "neighbours_(and_how_many_O_each_metal_has)": "In at 2.12 Å (6 O), In at 2.12 Å (5 O), In at 2.64 Å (6 O); H at 0.972 Å", "from_the_defect_Å": 0.97, "in_the_perfect_film": "In at 2.01 Å (5 O), In at 2.04 Å (5 O), In at 2.22 Å (6 O)", "moved_from_there_Å": 0.3, "in_the_perfect_film_in_r²SCAN": {"C_Q_MHz": 4.16, "η": 0.58}, "C_Q_MHz": {"r²SCAN": -5.64, "LAK": -5.82, "HSE06": -5.67}, "η": {"r²SCAN": 0.69, "LAK": 0.58, "HSE06": 0.74}}, {"nucleus": "¹¹⁵In of atom 20", "is": "the nearest metal to an H on metal", "neighbours": "O at 2.11, 2.14, 2.29, 2.31 and 2.35 Å; H at 1.80 Å; nearest metal Ga at 3.19 Å", "from_the_defect_Å": 1.8, "in_the_perfect_film": "O at 2.06, 2.09, 2.18, 2.19 and 2.20 Å; nearest metal In at 3.18 Å", "moved_from_there_Å": 0.29, "in_the_perfect_film_in_r²SCAN": {"C_Q_MHz": 253, "η": 0.55}, "C_Q_MHz": {"r²SCAN": -290, "LAK": -289, "HSE06": -305}, "η": {"r²SCAN": 0.61, "LAK": 0.61, "HSE06": 0.6}}], "other_atoms_within_4_Å": {"columns": "the atom (and its neighbours), its distance from the defect in Å, C_Q in MHz in the perfect film in r²SCAN, the same here in r²SCAN, LAK and HSE06, and η here in r²SCAN", "rows": ["O 75 (In2Ga) 2.14 4.89 4.02 3.64 4.28 0.48", "Ga 58 (4 O) 2.34 19.1 21.0 21.1 21.5 0.83", "O 91 (In2Ga) 2.57 6.64 5.42 4.99 5.67 0.70", "O 124 (InGa2) 2.66 5.95 5.92 5.48 6.15 0.56", "In 31 (6 O, was 5 O) 2.67 -278 -276 -275 -292 0.59", "In 32 (5 O) 2.69 365 269 265 282 0.43", "O 88 (In2Ga) 2.73 4.43 4.34 3.93 4.64 0.95", "In 21 (6 O) 2.80 115 115 113 120 0.62", "O 154 (In2Ga) 2.82 5.39 5.58 5.24 5.79 0.30", "O 160 (In4) 2.93 1.79 -1.65 -1.45 -1.79 0.93", "O 171 (In2Ga) 3.04 5.41 5.22 4.84 5.43 0.24", "O 122 (InGa2) 3.11 5.24 5.34 4.98 5.55 0.69", "O 82 (In2Ga) 3.31 7.25 7.27 6.91 7.47 0.25", "Ga 67 (4 O) 3.45 15.5 15.0 14.8 15.4 0.37", "O 162 (In2Ga2) 3.53 3.01 2.95 2.77 3.05 0.21", "In 11 (5 O) 3.53 -169 -179 -179 -189 0.79", "In 22 (5 O) 3.60 -412 -424 -421 -449 0.60", "Ga 43 (4 O) 3.65 -19.2 -17.4 -17.5 -18.2 0.63", "O 177 (InGa2) 3.70 -4.47 4.47 4.19 4.64 0.95", "Ga 36 (4 O) 3.71 18.7 18.1 18.0 18.6 0.41", "O 99 (Ga3) 3.79 6.02 6.12 5.71 6.34 0.48", "O 74 (In3Ga) 3.80 -2.60 -2.58 -2.45 2.73 0.99", "O 137 (In3Ga) 3.83 -2.26 -2.55 -2.45 -2.62 0.76", "O 140 (In2Ga) 3.85 -5.23 -5.62 -5.35 5.83 0.98", "O 156 (In2Ga) 3.89 4.77 4.47 4.14 4.70 0.75", "In 6 (6 O) 3.92 -500 -462 -460 -488 0.07", "Ga 54 (4 O) 3.96 14.3 13.5 13.5 13.9 0.82"]}, "run_times": ["r²SCAN ground state, with core levels and field gradients, in VASP, 2 runs (180 to 182 atoms): 663 to 915 s each on 16 vCPUs (AMD EPYC).", "LAK ground state, with core levels and field gradients, in VASP (182 atoms): 879 s on 16 vCPUs (AMD EPYC).", "HSE06 ground state, with core levels and field gradients, in VASP (182 atoms): 3,795 s on 16 vCPUs (Intel Xeon)."]}